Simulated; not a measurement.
{"formula": "CsNiPdF6", "space_group": "C2", "property": "effective masses", "method": {"name": "r²SCAN+U without spin–orbit coupling or phonons, as the bare bands' conductivity masses, averaged over each edge's carriers at 300 K", "program": "The DFT code and BoltzTraP2 26.3.1"}, "notes": ["A carrier's mass is the harmonic mean over directions.", "The distance to the next band is the least at one k-point, among the states within 0.1 eV of the edge.", "A density-of-states mass is that of one band with both spins which would hold as many carriers.", "The moments are held in their order, which a real crystal may have lost at 300 K. Another order, even of nearly the same energy, can halve or double a heavy mass.", "Values are capped at 50 mₑ. A heavier mass is only rough, and the interpolation's noise can make it far too light.", "These masses can depend strongly on the U, and with the same U two codes differed by a quarter in one of our tests. Real carriers in such a crystal may hop as small polarons, which are left out.", "Coordinates of k are in the reciprocal axes of the conventional cell.", "The remaining notes are on the crystal's structure and ground state.", "r²SCAN+U can choose the wrong magnetic order, or give one to a crystal that really has none."], "caution": "Some of these results are doubtful; see the notes after them.", "structure": {"cell": {"a": 5.424, "b": 9.185, "c": 6.628, "beta": 90.75}, "sites": [["Cs", "2a", 0, 0, 0], ["Ni", "2b", 0, 0.6653, 0.5], ["Pd", "2b", 0, 0.3296, 0.5], ["F", "4c", 0.1366, 0.4914, 0.6606], ["F", "4c", 0.1691, 0.8034, 0.6806], ["F", "4c", 0.179, 0.1796, 0.6577]], "relaxed_in": "r²SCAN+U (U = 2.4 eV on Ni)", "starting_structure": "a calculated one from the Alexandria database"}, "values": {"electron_mass_mₑ": 28, "electron_masses_by_direction_mₑ": {"at 17° from [101]": 20, "along b": 25, "at 6° from [10−1]": "over 50"}, "electron_density_of_states_mass_mₑ": 11, "effective_density_of_conduction_states_at_300_K_per_cm3": 8.9e+20, "conduction_bottom_at": "zone-boundary point k = (0, 1, 0.5)", "distance_to_the_next_conduction_band_of_its_spin_eV": 3.79, "distance_to_the_conduction_bottom_of_the_other_spin_eV": 0.5, "hole_mass_mₑ": 19, "hole_masses_by_direction_mₑ": {"along a": 7.4, "along b": "over 50", "normal to the ab plane": "over 50"}, "hole_density_of_states_mass_mₑ": 10, "effective_density_of_valence_states_at_300_K_per_cm3": 8.3e+20, "valence_top_at": "Γ", "distance_to_the_next_valence_band_of_its_spin_eV": 0.98, "distance_to_the_valence_top_of_the_other_spin_eV": 0.83}, "ground_state": {"method": "r²SCAN+U", "program": "dft", "energy_above_hull_meV_per_atom": 74, "magnetic_order": "ferromagnetic", "kind_of_order_is_decided_in_this_method": false}, "notes_on_the_results": {"notes": ["Electrons, whose edge lies at the zone-boundary point k = (0, 1, 0.5): 20.0 mₑ at 17° from [101], 24.6 along b and 55 at 6° from [10−1], with a harmonic mean of 27.6. Their density-of-states mass, that of one band with both spins which would hold as many carriers as all their valleys do, is 10.8 mₑ. At the edge's own wavevector, the next band of its spin lies 5.73 eV higher. Among the states within 0.1 eV of the edge, that vertical distance falls to about 3.79 eV. The other spin's edge lies about 0.50 eV higher.", "Holes, whose edge lies at Γ: 7.37 mₑ along a, 80 along b and 120 normal to the ab plane, with a harmonic mean of 19.2. Their density-of-states mass, that of one band with both spins which would hold as many carriers as all their valleys do, is 10.3 mₑ. At the edge's own wavevector, the next band of its spin lies 1.26 eV lower. Among the states within 0.1 eV of the edge, that vertical distance falls to about 0.98 eV. The other spin's edge lies about 0.83 eV lower.", "The gap of these bands, 1.09 eV, is well under HSE06's, 2.83, but HSE06 can overstate the gaps of such compounds, so either may be the nearer.", "The remaining notes are on the crystal's structure and ground state.", "The magnetic order is undecided, since the lowest states are too close to rank with confidence.", "The crystal has moments on Pd, which has no U, and in our tests on such compounds the gap in r²SCAN+U was typically a third of HSE06's."], "on_the_method": {"known_error": "We have no test on magnets or on bands as narrow as its electrons' and holes', whose masses depend strongly on the functional and the U, and whose real carriers often hop as small polarons."}}, "run_times": {"this_property": ["r²SCAN+U single point with band energies, 4 runs (9 atoms, 240 k-points, spin-polarised): from 15 s (bands at 107 k-points) to 51 s (bands at 320 k-points) on 16 vCPUs, summing to 2.5 min.", "BoltzTraP2, band interpolation and Boltzmann transport (9 atoms, 2 bands, 223 irreducible k-points): 2 s on 4 vCPUs (AMD EPYC).", "Together these used 40 vCPU-minutes."]}}